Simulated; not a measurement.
{"formula": "NaSr2AcTe4", "space_group": "P2/m", "property": "relaxed structure and formation energy", "method": {"name": "r²SCAN+rVV10", "program": "our DFT code", "known_error": "On compounds with a large volume per atom in our tests, it missed measured formation enthalpies by 0.06 eV per atom and volumes by 1.7% on average."}, "notes": ["A learned potential took the relaxation's first steps, and DFT finished it. No distortion of lower symmetry was looked for, except any that an order of spins or orbitals brings, so the crystal may be unstable against one.", "The values with spin–orbit coupling rest on a further run, with no atom moved. All the others leave it out.", "The hull is built from a list of measured and predicted phases of these elements, in the same method. Most of those were relaxed by a learned potential and then loosely by DFT, which in a few left the potential's cell as it was.", "A label such as Sr1 counts that element's sites, in the structure's order.", "The formation energy is relative to bcc Na, fcc Sr (ferromagnetic in r²SCAN+rVV10, unlike the real metal; the moments lower that metal by about 8 meV per Sr atom), fcc Ac and trigonal Te.", "Our list of phases has no other structure of this formula, so none was compared.", "Actinium has no stable isotope, so this crystal is radioactive.", "The gap in r²SCAN+rVV10 is typically 20 to 30% too narrow, by our tests.", "With spin–orbit coupling a gap in r²SCAN+rVV10 is usually too narrow, so it needn't be nearer the real one than the gap without."], "structure": {"cell": {"a": 8.074, "b": 4.73, "c": 8.135, "beta": 109.02}, "sites": [["Na", "1a", 0, 0, 0], ["Sr", "1f", 0, 0.5, 0.5], ["Sr", "1g", 0.5, 0, 0.5], ["Ac", "1e", 0.5, 0.5, 0], ["Te", "2m", 0.248, 0, 0.7527], ["Te", "2n", 0.2507, 0.5, 0.2491]], "relaxed_in": "r²SCAN+rVV10", "before_relaxation": {"source": "a calculated one from the Alexandria database", "space_group": "P2/m", "cell": {"a": 8.147, "b": 4.766, "c": 8.19, "beta": 108.9}, "sites": [["Na", "1a", 0, 0, 0], ["Sr", "1f", 0, 0.5, 0.5], ["Sr", "1g", 0.5, 0, 0.5], ["Ac", "1e", 0.5, 0.5, 0], ["Te", "2m", 0.2498, 0, 0.7539], ["Te", "2n", 0.2526, 0.5, 0.2496]]}}, "values": {"formation_energy_eV_per_atom": -1.827, "energy_above_hull_meV_per_atom": 19, "cohesive_energy_eV_per_atom": 4.19, "band_gap_eV": 1.49, "gap_is_direct": true, "least_direct_gap_eV": 1.49, "density_g_per_cm3": 5.29, "volume_Å3_per_atom": 36.71, "magnetic_order": "none", "formation_energy_with_spin_orbit_eV_per_atom": -1.819, "band_gap_with_spin_orbit_eV": 1.26, "least_direct_gap_with_spin_orbit_eV": 1.26, "dimensions_of_bonding": 3, "is_polar": false, "nearest_neighbours_Å": {"Na–Te": 3.27, "Ac–Te": 3.29, "Sr–Te": 3.31}, "neighbours": {"Na": "6 Te (2 at 3.27 and 4 at 3.34 Å) [NaTe₆ octahedron]", "Sr1": "6 Te (2 at 3.31 and 4 at 3.34 Å) [SrTe₆ octahedron]", "Sr2": "6 Te (2 at 3.33 and 4 at 3.34 Å) [SrTe₆ octahedron]", "Ac": "6 Te (2 at 3.29 and 4 at 3.33 Å) [AcTe₆ octahedron]", "Te1": "1 Na at 3.27 Å, 3 Sr (1 at 3.33 and 2 at 3.34 Å) and 2 Ac at 3.33 Å", "Te2": "1 Ac at 3.29 Å, 3 Sr (1 at 3.31 and 2 at 3.34 Å) and 2 Na at 3.34 Å"}, "lowest_mixture_of_other_formulas": [{"formula": "SrTe", "space_group": "Fm-3m", "share_of_atoms": 0.5, "formation_energy_eV_per_atom": -2.04, "structure_is_from": "the Materials Project"}, {"formula": "NaAcTe2", "space_group": "R-3m", "share_of_atoms": 0.5, "formation_energy_eV_per_atom": -1.651, "structure_is_by_analogy": true}], "energy_above_that_mixture_meV_per_atom": 19}, "repeats": [{"of": "relaxation and ground state", "report": ["VASP relaxed NaSr₂AcTe₄ again in r²SCAN+rVV10, from our DFT code's structure but with its own starting spins, with VASP's own PAW files and energies of the elements. Our DFT code's values are in brackets.", "It has space group P2/m, with a = 8.079 Å (8.074 Å), b = 4.734 Å (4.730 Å), c = 8.141 Å (8.135 Å), β = 109.01° (109.02°), and no atom shifted by more than 0.002 Å within the cell.", "Formation energy: −1.828 eV per atom (−1.827).", "Volume: 36.80 Å³ per atom (36.71).", "Gap: 1.49 eV (1.49)."], "run_times": {"this_calculation": ["The learned potential PET-OMat, finite-difference Hessian to precondition DFT's relaxation, 2 runs (8 atoms): 12 s each on 4 vCPUs (AMD EPYC)."]}}], "notes_on_the_results": {"notes": ["Through its 6 Te, Na shares edges with 2 Na, 6 Sr and 4 Ac, and corners with 6 Sr. Through its 6 Te, Sr1 shares edges with 4 Na, 6 Sr and 2 Ac, and corners with 6 Ac. Through its 6 Te, Sr2 shares edges with 2 Na, 6 Sr and 4 Ac, and corners with 6 Na. Through its 6 Te, Ac shares edges with 4 Na, 6 Sr and 2 Ac, and corners with 6 Sr.", "No moments survive from a start with parallel spins.", "The band gap is direct, at Γ."]}, "run_times": {"relaxation_and_ground_state": ["The learned potential PET-MAD, first guess at the structure, which DFT may not use (8 atoms): 13 s on 4 vCPUs (AMD EPYC).", "Our DFT code, r²SCAN+rVV10 single point, 2 runs (8 atoms): 47 s (24 k-points) and 94 s (32 k-points, spin-polarised) on 4 vCPUs (Intel Xeon).", "Our DFT code, r²SCAN+rVV10 relaxation (8 atoms, 32 k-points, 7 steps): 6.1 min on 4 vCPUs (Intel Xeon).", "Our DFT code, r²SCAN+rVV10 relaxation (8 atoms, 120 k-points, 3 steps): 41 s on 16 vCPUs (Intel Xeon).", "Our DFT code, r²SCAN+rVV10 single point with band energies (8 atoms, 32 k-points, bands at 92 k-points): 24 s on 16 vCPUs (Intel Xeon).", "Our DFT code, r²SCAN+rVV10 single point with band energies (8 atoms, 32 k-points, bands at 20 k-points): 41 s on 4 vCPUs (Intel Xeon).", "Our DFT code, r²SCAN+rVV10+SOC single point with band energies, 2 runs (8 atoms, 24 k-points): 25 s (bands at 12 k-points) and 4.9 min (with a search for the band edges over many further k-points) on 16 vCPUs.", "Together these used 2.3 vCPU-hours."]}}